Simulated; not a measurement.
{"formula": "VPt3", "space_group": "I4/mmm", "property": "relaxed structure and ground state", "method": {"name": "PBE", "program": "VASP 6.6.1", "in_general": "The crystal is relaxed with density functional theory in VASP, a plane-wave PAW code, using PBE, a GGA functional, with spin. DFT starts from a learned potential's guess (PET-MAD or PET-OMat) where that lies near the starting structure, and from the starting structure too where the guess goes far. A few collinear magnetic orders are tried wherever a moment survives, and the relaxation keeps the starting symmetry unless such an order lowers it. All this is at 0 K, for perfectly ordered crystals, without zero-point energy, spin–orbit coupling, a Hubbard U or long-range dispersion forces. VASP gives the energies, forces and stresses, and our own optimiser moves the atoms and the cell, with the stress corrected for the finite cutoff."}, "values": {"volume_Å3_per_atom": 14.97, "density_g_per_cm3": 17.65, "formation_energy_eV_per_atom": -0.463, "band_gap_eV": 0.0, "magnetic_order": "antiferromagnetic", "net_spin_moment_μB_per_formula_unit": 0.0, "largest_atomic_spin_moment_μB": 0.86}, "structure": {"cell": {"a": 3.887, "c": 7.922}, "sites": [["V", "2a", 0, 0, 0], ["Pt", "2b", 0, 0, 0.5], ["Pt", "4d", 0, 0.5, 0.25]], "relaxed_in": "PBE", "starting_structure": "a measured one from the Crystallography Open Database", "before_relaxation": {"space_group": "I4/mmm", "cell": {"a": 3.861, "c": 7.824}, "sites": [["V", "2a", 0, 0, 0], ["Pt", "2b", 0, 0, 0.5], ["Pt", "4d", 0, 0.5, 0.25]]}}, "measured": ["Measured at an unlisted temperature: a = 3.861 Å and c = 7.824 Å (Dwight et al., Acta Crystallographica 14, 75, 1961; COD 2311011). The relaxed volume is 2.6% larger."], "notes_on_the_results": {"notes": ["Relaxed VPt₃: space group I4/mmm, 4 atoms in the primitive cell, 14.97 Å³ per atom, 17.65 g/cm³", "Neighbours: V has 12 Pt (4 at 2.75 and 8 at 2.77 Å) [cuboctahedron]. Pt1 has 4 V at 2.75 Å and 8 Pt at 2.77 Å [cuboctahedron]. Pt2 has 8 Pt (4 at 2.75 and 4 at 2.77 Å) and 4 V at 2.77 Å [cuboctahedron]. The shortest V–V distance is 3.89 Å.", "Formation energy: −0.463 eV per atom, from bcc V (space group Im-3m) and fcc Pt (space group Fm-3m).", "Magnetism: antiferromagnetic, with no net moment. Spins are opposed in all of the V–V pairs at 3.89 Å and in half at 4.82 Å. The spins form alternating (110) layers, 2.7 Å apart. The moments within atomic spheres, whose radii are about 0.4 of each atom's shortest bond and so grow with it, are V ±0.86, Pt1 ±0.05 μB.", "This is the lowest state found from five collinear starts. On the structure relaxed from parallel spins, rougher runs with fewer k-points give the states these energies in meV per V, by the share of V–V pairs that are opposed: this order (all at 3.89 Å and half at 4.82 Å), −6.4; none at 3.89 Å and all at 4.82 Å (0.7 μB on V), −1.4; parallel, 0; no moments, +14.3. With the full k-points, and relaxed only where that promised a gain, this state lies 12.5 meV per V below parallel spins. This order promised next to none, so its structure is the one to which the parallel start relaxed.", "Band gap (PBE): none, so it is a metal. The density of states at the Fermi level, averaged over about 0.1 eV, is 0.84 per eV per atom."]}, "run_times": {"this_calculation": ["The learned potential PET-OMat, first guess at the structure, which DFT may not use (4 atoms): 9 s on 4 vCPUs (Intel Xeon).", "VASP, PBE single point, 13 runs: from 19 s (4 atoms, 400 k-points, light settings) to 17 min (8 atoms, 1,000 k-points, spin-polarised) on 16 vCPUs, summing to 42 min.", "The learned potential PET-OMat, finite-difference Hessian to precondition DFT's relaxation, 3 runs (4 atoms): 9 s each on 4 vCPUs (Intel Xeon), summing to 27 s.", "VASP, PBE relaxation, 3 runs (4 atoms, spin-polarised, 2 steps): from 2.0 min (400 k-points) to 3.6 min (2,000 k-points) on 16 vCPUs, summing to 8.2 min.", "VASP, PBE single point with band energies, 2 runs (8 atoms, 1,000 k-points, bands at 185 k-points, spin-polarised): 11 to 13 min each on 16 vCPUs.", "Together these used 20 vCPU-hours."]}}